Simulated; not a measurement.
{"formula": "Gd3GaN", "space_group": "Pm-3m", "property": "Mössbauer parameters", "of": {"nucleus": "155Gd"}, "method": {"name": "r²SCAN", "program": "dft", "known_error": "In our tests its isomer shifts missed 17 measured ones by 0.02 mm/s on average, of a range of 0.7."}, "notes": ["The parameters are for atoms at rest. Velocities are for the γ ray of 86.5 keV. The coupling is eQVzz, for the ground level's tabulated quadrupole moment Q of +1270 mb (Stone, IAEA, INDC(NDS)-0833, 2021).", "The isomer shift is against a source in SmPd₃, from the density at the nucleus by a straight line that is fitted to the measured shifts of 17 sites. Thirteen of those sites are in closely related silicides, and none is in an oxide. In our tests on three metals, Vzz was 0.4 to 1.6 times the measured one.", "Spin–orbit coupling is left out, which can move the gradients at and beside Gd. In our tests it moved some heavy elements' by next to nothing, and Bi's in Bi₂Se₃ by over half.", "The gradients are those of the magnetic state, whose order, uneven filling of the orbitals or slight distortion can give a site a gradient or an asymmetry that the structure's symmetry forbids.", "The remaining notes are on the crystal's structure and ground state.", "r²SCAN can choose the wrong magnetic order in a metal."], "caution": "The crystal's structure or ground state is in some doubt; see the notes after the results.", "structure": {"cell": {"a": 4.803}, "sites": [["Gd", "3c", 0, 0.5, 0.5], ["Ga", "1a", 0, 0, 0], ["N", "1b", 0.5, 0.5, 0.5]], "relaxed_in": "r²SCAN", "starting_structure": "a calculated one, made by putting other elements into a structure from the Materials Project or the Crystallography Open Database and relaxing it with the learned potential PET-OMat"}, "values": {"sites": {"Gd": {"isomer_shift_mm_per_s": 0.37, "quadrupole_coupling_mm_per_s": -15.06, "Vzz_1e21_V_per_m2": -34.2, "asymmetry": 0, "Vzz_axis": "along ⟨100⟩ (towards a neighbouring N)"}}}, "ground_state": {"method": "r²SCAN", "program": "dft", "energy_above_hull_meV_per_atom": 0, "magnetic_order": "ferromagnetic", "kind_of_order_is_decided_in_this_method": false}, "notes_on_the_results": {"notes": ["No hyperfine field is given, since in our tests at Eu and Gd its contact part was 3 to 8 times the whole measured field.", "The remaining notes are on the crystal's structure and ground state.", "The magnetic order is undecided, since the lowest states are too close to rank with confidence."]}, "run_times": {"this_property": ["r²SCAN single point with electric field gradients, 2 runs (5 atoms, spin-polarised): 27 s (13×13×13 k-mesh) and 42 s (3,456 k-points) on 4 vCPUs (AMD EPYC)."]}}